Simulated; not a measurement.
{"formula": "CsNaH2", "space_group": "P4/nmm", "property": "band gap under pressure", "method": {"name": "r²SCAN, from cells of slightly less and more volume with the shape and atoms relaxed, at 0 K", "program": "dft", "known_error": "In our tests of r²SCAN on nine mostly stiff crystals without moments, the gap's dE/d ln V was on average 1.0 eV from the measured one and its dE/dP 7 meV per GPa, though a soft crystal's error per GPa can be many times that."}, "notes": ["The remaining notes are on the crystal's structure and ground state.", "The gap in r²SCAN is typically 20 to 30% too narrow, by our tests."], "caution": "Some of these results are doubtful; see the notes after them.", "structure": {"origin_choice": 2, "cell": {"a": 4.501, "c": 8.905}, "sites": [["Cs", "2c", 0.25, 0.25, 0.3181], ["Na", "2c", 0.25, 0.25, 0.9196], ["H", "2a", 0.75, 0.25, 0], ["H", "2c", 0.25, 0.25, 0.6669]], "relaxed_in": "r²SCAN", "starting_structure": "a calculated one, made by putting other elements into a structure from the Materials Project or the Crystallography Open Database and relaxing it with the learned potential PET-OMat"}, "values": {"gap_slope_with_pressure_meV_per_GPa": 74.2, "gap_slope_with_log_volume_eV": -1.04, "least_direct_gap_slope_with_log_volume_eV": 0.06, "hydrostatic_bulk_modulus_GPa": 14.0}, "ground_state": {"method": "r²SCAN", "program": "dft", "energy_above_hull_meV_per_atom": 2, "band_gap_eV": 3.21, "magnetic_order": "none"}, "notes_on_the_results": {"notes": ["With 2% less and more volume (steps of 0.02 in ln V), and the shape and atoms relaxed, the pressure changes by +0.29 and −0.27 GPa, which is a bulk modulus of 14.0 GPa. Each 1% of volume changes a by 0.30% and c by 0.40%.", "The r²SCAN gap changes by +21 meV when squeezed and by −21 meV when stretched, so dE/d ln V is −1.04 eV and dE/dP is 74.2 meV per GPa.", "The least direct gap changes by −2 meV when squeezed and by +1 meV when stretched, so its dE/d ln V is 0.06 eV and its dE/dP is −4.6 meV per GPa.", "A slope of under 1 eV in the volume is within the method's error, so even its sign is unsure."]}, "run_times": {"this_property": ["r²SCAN relaxation in a fixed cell, 5 runs (8 atoms, 192 k-points): from 10 s (1 step) to 20 s (4 steps) on 4 vCPUs (Intel Xeon), summing to 78 s.", "r²SCAN single point with band energies, 3 runs (8 atoms, 75 k-points, bands at 32 k-points): 10 to 11 s each on 4 vCPUs (Intel Xeon), summing to 31 s.", "Together these used 7.3 vCPU-minutes."]}}